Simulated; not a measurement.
{"material": "amorphous SiO₂/largely crystalline HfO₂ with an oxide layer of 75% Na and 25% Ga", "family": "dipole layers between amorphous silica and largely crystalline hafnia", "design": {"dopant": "Ga", "codopant": "Na", "share": 75}, "added_cations_1e14_per_cm2": {"Ga": 1.81, "Na": 5.44}, "method": "Learned potentials made this structure. NEP89 quenched the two films, and PET-MAD relaxed them, and then, with every mass set to 25 u, melted the middle of the stack at 5000 K, held it at 3200 K for 4.5 ps, cooled it to 1400 K in 9 ps and then to 100 K, and relaxed it. r²SCAN at 500 eV (PAW, Γ point, dipole correction) then relaxed it for up to 12 steps, towards 0.12 eV/Å. Atoms tagged 0 stayed where the potentials put them, and those tagged 2 moved as one body. The undoped stacks' and crystalline oxides' values were calculated beforehand in the DFT code, with the same PAW files. A threshold shift is the vacuum step of a blank, which is the same stack with a layer of HfO₂, less this stack's.", "check_against_measurements": "This method missed its check: for six elements, differences between mean shifts were 0.32 V off, where 0.25 was allowed and predicting no change gives 0.44. That supports a large change's direction, and not its size. The other quantities are unchecked. No measured shift was compared for Ga. No measured shift was compared for Na.", "limits": "There is no silicon channel, gate metal or fixed charge, and the layer was put at the interface by hand. The potentials have no explicit long-range electrostatics. PET-MAD's energies favour large dipoles more than r²SCAN's do, so it probably exaggerates differences between layers. The slab's free faces can set its gap. The melt's height is fixed by an assumed volume for each oxide, which the added thickness mostly repeats.", "note": "This is one small glass. Its step scatters from glass to glass by 0.6 to 1.2 V, depending on the layer, so only the mean of many is a prediction. A state's shares are as the DFT code divides it among the atoms, and another division would give other shares.", "zero_of_the_shifts": "The blank only adds HfO₂ to HfO₂, which should shift nothing, yet its vacuum step lies 0.26 ± 0.05 V from that of the stack with no layer, for an unknown cause. So the zero of these shifts is unsure by about that much, and those from the blank were mostly more negative than the measured ones.", "threshold_shift_of_all_cells_V": {"mean": -1.174, "standard_error": 0.081, "cells": 125, "mean_from_the_stack_with_no_layer": -0.91}, "r2SCAN": {"vacuum_step_hafnia_less_silica_eV": 0.153, "slab_gap_eV": 3.844, "highest_filled_state_shares": {"O": 0.95, "Si": 0.0, "Hf": 0.05, "Na": 0.0, "Ga": 0.0}, "lowest_empty_state_shares": {"O": 0.6, "Si": 0.39, "Hf": 0.0, "Na": 0.01, "Ga": 0.0}, "threshold_shift_V": -1.419, "largest_force_left_eV_per_angstrom": 0.423, "dopants": {"Ga": {"effective_coordination_number": 3.98, "oxygen_bond_angstrom": 1.849, "share_of_its_oxygens_on_Si": 0.5, "share_of_its_oxygens_on_Hf": 0.5}, "Na": {"effective_coordination_number": 4.24, "oxygen_bond_angstrom": 2.345, "share_of_its_oxygens_on_Si": 0.71, "share_of_its_oxygens_on_Hf": 0.42}}, "Si_O_Si_bridges": 42, "oxygens_on_one_Si": 12, "O_O_bonds": 0}, "structure_from_the_learned_potentials": {"cell_angstrom": [10.5, 10.5, 28.0], "elements": "O O Si O O O O O O Si Si O Si Si Si O O O Si O O O Si O O O Si Si O O Si O O O Si O Si O O Si O O O O O Si O Si O Si Si O O Si Si Si O O O O O Si O O O O Si Si O O O O Hf O O Hf Hf O O Hf O O O Hf O O O O O O O O O Hf O O O Hf Hf O O Hf O Hf O O Hf O Hf O Hf O O O Hf O Hf Hf O O O O O Hf Hf O Hf Hf Hf Hf O O O O O O Hf O O O O Hf O O Na O Na O Na Ga Na O Ga O O O Na Na", "tags": "01111011100000101111101111100001011011100010001001100011011011101101010121122121111122211211222211222111122221212111122222112112111111221122222211111111111111", "positions_angstrom": [[4.499, 5.243, 7.973], [1.85, 2.635, 9.808], [5.774, 3.444, 13.836], [5.809, 9.199, 14.083], [2.05, 7.753, 10.665], [5.368, 9.921, 7.802], [3.262, 7.235, 15.326], [9.026, 0.121, 10.332], [0.184, 6.044, 9.958], [0.792, 3.009, 8.623], [7.914, 2.068, 6.349], [8.447, 5.785, 8.482], [2.76, 0.124, 5.608], [0.438, 2.083, 5.838], [9.083, 6.433, 9.912], [2.792, 8.955, 5.195], [0.01, 4.675, 17.096], [9.024, 8.081, 9.959], [1.603, 6.199, 10.721], [8.304, 5.842, 11.138], [10.45, 9.077, 12.032], [0.823, 3.657, 5.454], [3.517, 8.413, 10.613], [5.89, 1.495, 9.736], [7.97, 8.946, 12.318], [7.897, 2.26, 11.142], [1.62, 2.124, 11.391], [3.788, 9.513, 7.996], [1.086, 4.467, 7.904], [6.609, 2.054, 5.344], [2.963, 7.455, 6.026], [4.576, 7.28, 10.074], [4.731, 3.863, 5.718], [5.556, 2.587, 12.362], [4.367, 5.701, 9.595], [4.02, 1.155, 5.19], [1.32, 4.477, 13.304], [1.918, 9.766, 13.654], [3.862, 9.098, 12.028], [8.201, 5.135, 7.025], [9.337, 1.757, 5.596], [6.716, 5.608, 6.456], [0.064, 1.751, 11.608], [8.079, 3.522, 7.053], [2.84, 0.066, 7.228], [6.01, 0.874, 8.218], [5.349, 4.746, 10.355], [5.057, 2.26, 5.876], [9.622, 5.495, 6.255], [9.326, 1.705, 10.585], [6.377, 1.642, 11.34], [3.342, 8.028, 7.503], [1.396, 0.926, 5.148], [5.08, 5.308, 6.443], [0.336, 9.395, 13.605], [3.135, 10.358, 12.761], [7.493, 1.018, 7.539], [2.556, 0.834, 11.576], [2.099, 4.569, 14.701], [1.676, 6.366, 6.043], [2.784, 5.377, 9.952], [6.833, 9.866, 13.05], [9.807, 2.732, 9.373], [4.261, 6.503, 5.645], [3.495, 9.639, 9.556], [1.475, 5.786, 12.287], [0.707, 5.04, 6.392], [9.104, 9.193, 11.132], [0.707, 1.94, 7.42], [2.023, 3.254, 12.435], [5.08, 1.998, 7.489], [6.202, 0.101, 11.738], [9.134, 4.594, 21.313], [8.54, 9.155, 15.894], [5.682, 10.087, 19.174], [3.883, 2.008, 22.418], [7.383, 2.009, 22.42], [7.268, 3.986, 13.636], [5.632, 5.957, 22.793], [2.358, 8.472, 16.534], [2.159, 10.24, 19.225], [3.915, 0.747, 13.825], [5.81, 7.122, 18.492], [9.489, 7.484, 16.088], [0.379, 8.731, 21.037], [9.136, 3.152, 22.842], [3.882, 8.73, 21.034], [4.202, 4.932, 16.907], [6.706, 0.428, 16.679], [3.887, 6.008, 20.835], [5.567, 4.613, 19.155], [0.791, 7.306, 17.147], [7.377, 8.729, 21.035], [9.127, 9.843, 21.32], [7.381, 6.01, 20.835], [9.128, 0.708, 22.792], [2.15, 5.186, 19.082], [0.28, 5.909, 18.575], [5.63, 9.847, 21.323], [7.387, 3.48, 21.026], [2.132, 3.15, 22.836], [0.341, 0.416, 18.519], [4.215, 2.115, 17.948], [5.691, 3.451, 17.436], [9.124, 4.674, 19.237], [0.383, 6.011, 20.833], [5.635, 4.596, 21.311], [5.632, 0.712, 22.799], [0.38, 7.254, 22.423], [9.128, 9.981, 19.25], [3.881, 7.254, 22.423], [0.193, 8.076, 14.496], [9.127, 8.398, 22.847], [7.242, 2.438, 18.432], [9.211, 3.212, 17.631], [3.196, 7.897, 18.188], [7.357, 5.971, 18.672], [0.381, 2.007, 22.417], [2.131, 5.955, 22.789], [3.885, 3.479, 21.025], [2.131, 0.708, 22.79], [0.379, 0.76, 20.834], [8.936, 7.029, 18.062], [7.451, 0.475, 18.618], [7.378, 7.254, 22.424], [8.965, 2.771, 15.63], [8.636, 0.583, 15.492], [2.131, 9.842, 21.318], [5.309, 0.322, 15.249], [4.049, 6.184, 18.66], [10.116, 0.226, 14.168], [0.478, 2.354, 18.31], [7.356, 4.633, 17.148], [8.725, 6.072, 15.004], [3.889, 0.76, 20.836], [2.131, 8.397, 22.846], [3.945, 0.275, 18.532], [9.113, 1.044, 17.406], [7.378, 0.76, 20.836], [0.383, 3.48, 21.023], [5.628, 8.401, 22.852], [2.135, 4.594, 21.311], [9.131, 5.957, 22.791], [5.634, 3.154, 22.838], [1.68, 1.134, 15.153], [3.902, 10.121, 16.557], [2.188, 3.596, 17.437], [7.267, 0.66, 13.975], [4.098, 2.976, 9.508], [3.653, 5.483, 15.141], [7.417, 4.16, 9.948], [10.247, 4.256, 13.442], [8.794, 4.285, 14.586], [1.074, 10.147, 16.804], [5.531, 2.557, 15.236], [4.813, 4.756, 13.886], [6.319, 5.836, 12.279], [9.628, 6.547, 12.933]]}, "structure_after_r2SCAN": {"cell_angstrom": [10.5, 10.5, 28.0], "elements": "O O Si O O O O O O Si Si O Si Si Si O O O Si O O O Si O O O Si Si O O Si O O O Si O Si O O Si O O O O O Si O Si O Si Si O O Si Si Si O O O O O Si O O O O Si Si O O O O Hf O O Hf Hf O O Hf O O O Hf O O O O O O O O O Hf O O O Hf Hf O O Hf O Hf O O Hf O Hf O Hf O O O Hf O Hf Hf O O O O O Hf Hf O Hf Hf Hf Hf O O O O O O Hf O O O O Hf O O Na O Na O Na Ga Na O Ga O O O Na Na", "tags": "01111011100000101111101111100001011011100010001001100011011011101101010121122121111122211211222211222111122221212111122222112112111111221122222211111111111111", "positions_angstrom": [[4.499, 5.243, 7.973], [1.868, 2.547, 9.767], [6.077, 3.141, 13.744], [6.034, 8.863, 13.86], [2.152, 7.559, 10.662], [5.368, 9.921, 7.802], [3.651, 6.852, 15.033], [9.203, -0.022, 10.149], [0.286, 5.818, 10.021], [0.792, 3.009, 8.623], [7.914, 2.068, 6.349], [8.447, 5.785, 8.482], [2.76, 0.124, 5.608], [0.438, 2.083, 5.838], [9.206, 6.313, 9.887], [2.792, 8.955, 5.195], [0.459, 4.08, 16.835], [9.276, 7.945, 9.784], [1.725, 6.006, 10.756], [8.395, 5.777, 11.113], [10.704, 8.986, 11.813], [0.823, 3.657, 5.454], [3.587, 8.276, 10.535], [5.904, 1.437, 9.734], [8.223, 8.737, 12.112], [8.011, 2.033, 11.086], [1.684, 1.927, 11.295], [3.788, 9.513, 7.996], [1.086, 4.467, 7.904], [6.609, 2.054, 5.344], [2.963, 7.455, 6.026], [4.651, 7.196, 9.953], [4.731, 3.863, 5.718], [5.763, 2.286, 12.32], [4.475, 5.596, 9.57], [4.02, 1.155, 5.19], [1.504, 4.232, 13.296], [2.123, 9.494, 13.551], [4.031, 8.941, 11.924], [8.201, 5.135, 7.025], [9.337, 1.757, 5.596], [6.716, 5.608, 6.456], [0.147, 1.56, 11.551], [8.079, 3.522, 7.053], [2.84, 0.066, 7.228], [6.01, 0.874, 8.218], [5.532, 4.759, 10.373], [5.057, 2.26, 5.876], [9.622, 5.495, 6.255], [9.434, 1.551, 10.5], [6.526, 1.373, 11.238], [3.342, 8.028, 7.503], [1.396, 0.926, 5.148], [5.08, 5.308, 6.443], [0.551, 9.106, 13.409], [3.29, 10.172, 12.67], [7.493, 1.018, 7.539], [2.67, 0.68, 11.529], [2.381, 4.232, 14.628], [1.676, 6.366, 6.043], [2.938, 5.182, 10.043], [7.038, 9.574, 12.836], [9.825, 2.701, 9.375], [4.261, 6.503, 5.645], [3.464, 9.547, 9.547], [1.635, 5.565, 12.311], [0.707, 5.04, 6.392], [9.35, 9.053, 10.95], [0.707, 1.94, 7.42], [2.164, 3.042, 12.338], [5.08, 1.998, 7.489], [6.377, -0.19, 11.536], [9.592, 3.979, 21.033], [8.744, 8.818, 15.858], [6.122, 9.516, 18.894], [4.34, 1.392, 22.139], [7.84, 1.393, 22.141], [7.552, 3.709, 13.586], [6.089, 5.341, 22.514], [2.787, 7.964, 16.376], [2.595, 9.63, 18.91], [4.124, 0.51, 13.734], [6.256, 6.542, 18.229], [9.865, 7.221, 15.958], [0.836, 8.115, 20.757], [9.593, 2.537, 22.563], [4.34, 8.114, 20.754], [4.646, 4.421, 16.662], [6.957, 0.194, 16.474], [4.344, 5.393, 20.555], [6.039, 4.028, 18.889], [1.21, 6.732, 16.837], [7.834, 8.113, 20.756], [9.585, 9.227, 21.04], [7.838, 5.395, 20.555], [9.586, 0.093, 22.513], [2.596, 4.58, 18.815], [0.743, 5.346, 18.275], [6.088, 9.231, 21.044], [7.845, 2.864, 20.747], [2.589, 2.534, 22.557], [0.753, -0.191, 18.27], [4.621, 1.613, 17.735], [6.179, 2.844, 17.204], [9.582, 4.101, 18.961], [0.84, 5.395, 20.554], [6.093, 3.981, 21.032], [6.089, 0.096, 22.52], [0.837, 6.638, 22.144], [9.544, 9.379, 18.969], [4.339, 6.639, 22.143], [0.316, 7.743, 14.179], [9.584, 7.783, 22.568], [7.714, 1.905, 18.264], [9.684, 2.646, 17.429], [3.608, 7.263, 17.966], [7.809, 5.417, 18.405], [0.838, 1.391, 22.137], [2.588, 5.339, 22.51], [4.342, 2.863, 20.745], [2.588, 0.092, 22.51], [0.836, 0.144, 20.554], [9.395, 6.501, 17.873], [7.876, -0.076, 18.387], [7.835, 6.638, 22.144], [9.258, 2.31, 15.449], [8.853, 0.213, 15.304], [2.588, 9.226, 21.038], [5.545, -0.052, 15.069], [4.506, 5.584, 18.42], [10.321, -0.096, 14.022], [1.002, 1.718, 17.936], [7.802, 4.079, 16.852], [9.007, 5.789, 14.996], [4.346, 0.144, 20.556], [2.588, 7.782, 22.566], [4.386, -0.212, 18.358], [9.518, 0.53, 17.195], [7.836, 0.144, 20.557], [0.84, 2.864, 20.743], [6.085, 7.786, 22.572], [2.592, 3.978, 21.032], [9.589, 5.341, 22.512], [6.091, 2.539, 22.558], [1.748, 0.744, 15.15], [4.23, 9.635, 16.373], [2.677, 3.036, 17.178], [7.474, 0.344, 13.769], [4.132, 3.296, 11.184], [3.978, 5.085, 15.01], [7.544, 4.021, 9.936], [10.452, 3.979, 13.455], [9.015, 3.986, 14.654], [1.312, 9.454, 16.542], [5.832, 2.206, 15.083], [5.044, 4.392, 13.664], [6.423, 5.769, 12.247], [9.745, 6.163, 12.881]]}, "run_times": ["melt and quench of 2 cells with the learned potential PET-MAD, 64 runs (158 atoms): 2,685 to 6,241 s each on 4 vCPUs (AMD EPYC, Intel Xeon).", "r²SCAN relaxation, 125 runs (158 atoms): 138 to 780 s each on 16 vCPUs (AMD EPYC, Intel Xeon).", "HSE06 single point, 4 runs (158 atoms): 514 to 1,085 s each on 16 vCPUs (AMD EPYC, Intel Xeon)."]}